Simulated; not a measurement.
{"formula": "Y6Ru5In", "space_group": "Cmmm", "property": "plasma frequency and Fermi velocity", "method": {"name": "r²SCAN", "program": "The DFT code and BoltzTraP2 26.3.1", "known_error": "In our tests on 28 metals, its plasma frequencies missed the measured ones by 13% in the median and were mostly too high, most of all in the magnets Fe and FeSn, at 1.7 and 2.6 times the measured."}, "notes": ["BoltzTraP2 interpolated the bands from 6942 irreducible k-points. The sums over the Fermi surface are at 300 K, without spin–orbit coupling. The plasma frequency is Drude's, unscreened. All electrons are taken to have one mean free path λ, which isn't calculated. Correlations that make electrons heavier are left out."], "values": {"plasma_frequency_eV": 3.85, "rms_fermi_velocity_1e5_m_per_s": 5.59, "resistivity_times_mean_free_path_1e-16_ohm_m2": 19.6, "lowest_plasma_frequency_eV": 3.47, "highest_plasma_frequency_eV": 4.17, "resistivity_times_mean_free_path_along_best_axis_1e-16_ohm_m2": 17.0, "resistivity_times_mean_free_path_along_worst_axis_1e-16_ohm_m2": 23.9}, "structure": {"cell": {"a": 4.867, "b": 14.614, "c": 6.929}, "sites": [["Y", "4k", 0, 0, 0.232], ["Y", "8n", 0, 0.3269, 0.244], ["Ru", "2b", 0.5, 0, 0], ["Ru", "4i", 0, 0.1665, 0], ["Ru", "4j", 0, 0.163, 0.5], ["In", "2c", 0.5, 0, 0.5]], "relaxed_in": "r²SCAN", "starting_structure": "a calculated one from the Alexandria database"}, "ground_state": {"method": "r²SCAN", "program": "dft", "energy_above_hull_meV_per_atom": 31, "magnetic_order": "none"}, "notes_on_the_results": {"notes": ["The plasma frequency is 4.17 eV along c, 3.87 along a and 3.47 along b, with a root mean square of 3.85. On their own k-mesh, these sums have 0.37 states per eV and atom at the Fermi level.", "The resistivity times λ is 17.0 × 10⁻¹⁶ Ω m² along c, 18.9 along a and 23.9 along b, with a harmonic mean of 19.6."]}, "run_times": {"this_property": ["r²SCAN single point with band energies, 17 runs (12 atoms, 200 k-points): from 11 s (bands at 70 k-points) to 47 s (bands at 1,157 k-points) on 16 vCPUs (AMD EPYC), summing to 8.4 min.", "BoltzTraP2, band interpolation and Boltzmann transport, 5 runs (12 atoms, 6 bands): from 3 s (70 irreducible k-points) to 43 s (2,498 irreducible k-points) on 4 vCPUs (AMD EPYC), summing to 66 s.", "BoltzTraP2, band interpolation and Boltzmann transport (12 atoms, 6 bands, 6,942 irreducible k-points): 2.8 min on 32 vCPUs (AMD EPYC).", "Together these used 3.8 vCPU-hours."]}}